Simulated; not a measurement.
{"formula": "LaZnIn", "space_group": "P6_3/mmc", "property": "relaxed structure and formation energy", "method": {"name": "r²SCAN", "program": "dft", "known_error": "On alloys and other crystals with few anions or none in our tests, it missed measured formation enthalpies by 0.05 eV per atom and volumes by 1.5% on average. Its competing phases and elements may have used any of our builds. Put on one zero, their energies agreed within 0.13 meV per atom in nine of ten, but about one magnetic run in fifty ended in another state."}, "notes": ["A learned potential took the relaxation's first steps, and DFT finished it. No distortion of lower symmetry was looked for, except any that an order of spins or orbitals brings, so the crystal may be unstable against one.", "The states at the Fermi level are averaged over about 0.1 eV.", "A crystal with this formula and space group has been made, but this one began from another, predicted structure, and needn't have the same arrangement of atoms.", "The formation energy is relative to double hcp La, hcp Zn and tetragonal In."], "values": {"formation_energy_eV_per_atom": -0.504, "energy_above_hull_meV_per_atom": 96, "cohesive_energy_eV_per_atom": 3.1, "band_gap_eV": 0.0, "states_at_fermi_level_per_eV_per_atom": 0.27, "unenhanced_sommerfeld_coefficient_mJ_per_K2_per_mol_of_atoms": 0.64, "density_g_per_cm3": 6.99, "volume_Å3_per_atom": 25.27, "magnetic_order": "none", "dimensions_of_bonding": 3, "is_polar": false, "nearest_neighbours_Å": {"La–Zn": 2.98, "In–In": 3.28}, "neighbours": {"La": "5 Zn (3 at 2.98 and 2 at 3.28 Å) and 6 In at 3.40 Å", "Zn": "5 La (3 at 2.98 and 2 at 3.28 Å) and 6 In at 3.40 Å", "In": "2 In at 3.28 Å, 6 La at 3.40 Å and 6 Zn at 3.40 Å"}, "lowest_mixture_of_other_formulas": [{"formula": "La4Zn3In5", "space_group": "Pm", "share_of_atoms": 0.8, "formation_energy_eV_per_atom": -0.613, "structure_is_by_analogy": true}, {"formula": "LaZn2", "space_group": "Imma", "share_of_atoms": 0.2, "formation_energy_eV_per_atom": -0.4, "structure_is_from": "the Materials Project"}], "energy_above_that_mixture_meV_per_atom": 66}, "structure": {"cell": {"a": 5.165, "c": 6.563}, "sites": [["La", "2c", "1/3", "2/3", 0.25], ["Zn", "2d", "1/3", "2/3", 0.75], ["In", "2a", 0, 0, 0]], "relaxed_in": "r²SCAN", "before_relaxation": {"source": "a calculated one from the Alexandria database", "space_group": "P6_3/mmc", "cell": {"a": 5.194, "c": 6.56}, "sites": [["La", "2c", "1/3", "2/3", 0.25], ["Zn", "2d", "1/3", "2/3", 0.75], ["In", "2a", 0, 0, 0]]}}, "notes_on_the_results": {"notes": ["The hull is built from a list of measured and predicted phases of these elements, in the same method. Most of those were relaxed by a learned potential and then loosely by DFT, which in a few left the potential's cell as it was. Where a further search of such a phase's structure and magnetic order ended lower and lowers the hull, that result counts.", "The crystal lies 96 meV per atom above another structure of this formula, one from our own calculations in space group P6_3mc. That structure has a formation energy of −0.600 eV per atom and 25.8 Å³ per atom, and is listed with 6 atoms in its primitive cell. On its own mesh of k-points, that structure's gap is zero in r²SCAN.", "No lower state came from starting with parallel spins.", "Its electrons could fill whole bands, but these overlap the next by at least 1.29 eV."]}, "run_times": {"relaxation_and_ground_state": ["The learned potential PET-MAD, first guess at the structure, which DFT may not use (6 atoms): 14 s on 4 vCPUs (AMD EPYC).", "r²SCAN single point, 5 runs (6 atoms): from 13 s (100 k-points, spin-polarised) to 20 s (384 k-points, spin-polarised, light settings) on 4 vCPUs (Intel Xeon), summing to 79 s.", "r²SCAN relaxation (6 atoms, 294 k-points, 4 steps): 25 s on 4 vCPUs (Intel Xeon).", "r²SCAN single point with band energies (6 atoms, 384 k-points, bands at 146 k-points): 20 s on 4 vCPUs (Intel Xeon).", "Together these used 9.2 vCPU-minutes."]}}